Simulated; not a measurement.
{"formula": "CoNi7Cu4", "space_group": "P-3m1", "property": "Bader charges", "method": {"name": "r²SCAN, with Bader's analysis of the density", "program": "our DFT code", "known_error": "In our tests on over 100 crystals, our DFT code's and VASP's mean charges of an element differed by 0.01 e in the median, and by about 0.3 e at most, in perchlorates, where our DFT code's match a calculation with all the electrons."}, "notes": ["Sites are numbered by element in the order of the structure's list, and are given only where an element's atoms differ by 0.05 e or more.", "A Bader charge is not an oxidation state: in a salt it's usually smaller, and in an alloy it also counts how the atoms share the space.", "Our own script averages the atoms' charges, and gives any maximum of the density on a bond between two like atoms of a non-metal or metalloid to those atoms.", "Electrons between the atoms, as in an electride, count as an atom's unless the density has a maximum there.", "The remaining notes are on the crystal's structure and ground state.", "r²SCAN puts the magnetic metals Cr, Fe and Co too low in energy beside many of their compounds, so one that has been made can seem unstable, most of all where that element is among its competing phases.", "r²SCAN can give a metal moments that are too large, or that the real one lacks, and can choose the wrong order."], "caution": "The crystal's structure or ground state is in some doubt; see the notes after the results.", "values": {"mean_charges_e": {"Co": 0.14, "Ni": -0.03, "Cu": 0.02}, "charges_of_unlike_sites_e": {"Ni1": -0.05, "Ni2": -0.01, "Ni3": -0.07, "Ni4": -0.01}, "mean_basin_volumes_Å3": {"Co": 10.4, "Ni": 10.8, "Cu": 10.8}}, "structure": {"cell": {"a": 2.474, "c": 24.446}, "sites": [["Co", "1a", 0, 0, 0], ["Ni", "1b", 0, 0, 0.5], ["Ni", "2c", 0, 0, 0.2509], ["Ni", "2d", "1/3", "2/3", 0.0818], ["Ni", "2d", "1/3", "2/3", 0.332], ["Cu", "2d", "1/3", "2/3", 0.5836], ["Cu", "2d", "1/3", "2/3", 0.8333]], "relaxed_in": "r²SCAN", "starting_structure": "a calculated one from the Alexandria database"}, "ground_state": {"method": "r²SCAN", "program": "our DFT code", "energy_above_hull_meV_per_atom": 39, "magnetic_order": "ferromagnetic", "kind_of_order_is_decided_in_this_method": false}, "notes_on_the_results": {"notes": ["The remaining notes are on the crystal's structure and ground state.", "The magnetic order is undecided, since the lowest states are too close to rank with confidence."]}, "run_times": {"this_property": ["Our DFT code, r²SCAN single point with Bader charges (12 atoms, 800 k-points, spin-polarised): 2.2 min on 16 vCPUs (Intel Xeon)."]}}